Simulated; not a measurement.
{"formula": "ScTi", "space_group": "Pbcm", "property": "relaxed structure and formation energy", "method": {"name": "r²SCAN", "program": "dft", "known_error": "On alloys and other crystals with few anions or none in our tests, it missed measured formation enthalpies by 0.05 eV per atom and volumes by 1.5% on average. Its competing phases and elements may have used any of our builds. Put on one zero, their energies agreed within 0.13 meV per atom in nine of ten, but about one magnetic run in fifty ended in another state."}, "notes": ["The hull is built from a list of measured and predicted phases of these elements, in the same method. Most of those were relaxed by a learned potential and then loosely by DFT, which in a few left the potential's cell as it was.", "In our tests the cohesive energies of 22 transition metals missed by 0.4 eV per atom on average, and a compound carries its elements' errors in proportion.", "The formation energy is relative to hcp Sc (ferromagnetic in r²SCAN, unlike the real metal; the moments lower that metal by about 40 meV per Sc atom) and ω-Ti (lower in r²SCAN than its usual form).", "r²SCAN can give a metal moments that are too large, or that the real one lacks, and can choose the wrong order."], "caution": "Some of these results are doubtful; see the notes after them.", "values": {"formation_energy_eV_per_atom": 0.046, "energy_above_hull_meV_per_atom": 46, "cohesive_energy_eV_per_atom": 4.31, "band_gap_eV": 0.0, "states_at_fermi_level_per_eV_per_atom": 0.27, "unenhanced_sommerfeld_coefficient_mJ_per_K2_per_mol_of_atoms": 0.64, "density_g_per_cm3": 3.59, "volume_Å3_per_atom": 21.48, "magnetic_order": "antiferromagnetic", "kind_of_order_is_decided_in_this_method": true, "net_moment_μB_per_formula_unit": 0.0, "dimensions_of_bonding": 3, "is_polar": false, "nearest_neighbours_Å": {"Ti–Ti": 2.77, "Sc–Ti": 2.88}, "neighbours": {"Sc": "5 Ti at 2.88 to 3.23 Å and 8 Sc at 3.32 to 3.57 Å", "Ti": "6 Ti (2 at 2.77, 2 at 2.78 and 2 at 3.04 Å) and 5 Sc at 2.88 to 3.23 Å"}, "lowest_mixture_of_other_formulas": [{"formula": "Sc", "share_of_atoms": 0.5}, {"formula": "Ti", "share_of_atoms": 0.5}], "energy_above_that_mixture_meV_per_atom": 46}, "structure": {"cell": {"a": 7.242, "b": 4.931, "c": 4.812}, "sites": [["Sc", "4d", 0.1646, 0.0177, 0.25], ["Ti", "4d", 0.4129, 0.5616, 0.25]], "relaxed_in": "r²SCAN", "before_relaxation": {"source": "a calculated one from the Open Quantum Materials Database", "space_group": "Pbcm", "cell": {"a": 6.555, "b": 5.17, "c": 4.774}, "sites": [["Sc", "4d", 0.1505, 0.053, 0.25], ["Ti", "4d", 0.4047, 0.5873, 0.25]]}}, "notes_on_the_results": {"notes": ["DFT reaches this structure both by itself and after a learned potential has taken the relaxation's first steps. No distortion of lower symmetry was looked for, except any that an order of spins or orbitals brings, so the crystal may be unstable against one.", "The states at the Fermi level are averaged over about 0.1 eV. Its bands overlap so little that this average may be what gives it most of them, so they and the Sommerfeld coefficient are only rough.", "Another structure of this formula, one from OQMD in space group Pbcm too, with much the same sites, lies 9 meV per atom above the crystal.", "It has no gap, as the valence and conduction bands overlap, by at least 0.09 eV."]}, "run_times": {"relaxation_and_ground_state": ["The learned potential PET-MAD, first guess at the structure, which DFT may not use (8 atoms): 17 s on 4 vCPUs (Intel Xeon).", "r²SCAN single point, 30 runs (8 atoms): from 6 s (280 k-points, light settings) to 89 s (240 k-points, spin-polarised, light settings) on 4 vCPUs (AMD EPYC), summing to 14 min.", "r²SCAN single point, 10 runs (spin-polarised): from 9 s (8 atoms, 240 k-points, light settings) to 23 s (8 atoms, 490 k-points) on 16 vCPUs (AMD EPYC), summing to 2.8 min.", "r²SCAN relaxation, 9 runs (8 atoms): from 10 s (90 k-points, spin-polarised, 2 steps) to 31 s (240 k-points, spin-polarised, 6 steps) on 16 vCPUs (AMD EPYC), summing to 3.1 min.", "r²SCAN single point with band energies, 4 runs (8 atoms, 490 k-points, spin-polarised): from 23 s (bands at 27 k-points) to 58 s (bands at 735 k-points) on 16 vCPUs (AMD EPYC), summing to 2.4 min.", "Together these used 3.2 vCPU-hours."]}}